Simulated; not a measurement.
{"formula": "Fe2CoPt", "space_group": "P4/mmm", "property": "electric field gradients and quadrupole couplings", "method": {"name": "r²SCAN", "program": "dft", "known_error": "These runs use the DFT code's usual PAW data, as the ground state did."}, "notes": ["The gradients are for atoms at rest. Vzz is the tensor's principal value of largest size. A coupling is the size of eQVzz/h, for the isotope's tabulated quadrupole moment Q (Stone, IAEA, INDC(NDS)-0833, 2021).", "Spin–orbit coupling is left out, which can move the gradients at and beside Pt. In our tests it moved some heavy elements' by next to nothing, and Bi's in Bi₂Se₃ by over half.", "We haven't compared a gradient at Pt with measurement, so the known error doesn't cover it.", "The gradients are those of the magnetic state, whose order, uneven filling of the orbitals or slight distortion can give a site a gradient or an asymmetry that the structure's symmetry forbids. Where it makes a site's atoms differ, the largest is given. An NQR line leaves out the hyperfine field of that order, which would split it.", "The remaining notes are on the crystal's structure and ground state.", "r²SCAN puts the magnetic metals Cr, Fe and Co too low in energy beside many of their compounds, so one that has been made can seem unstable, most of all where that element is among its competing phases.", "r²SCAN can give a metal moments that are too large, or that the real one lacks, and can choose the wrong order."], "caution": "Some of these results are doubtful; see the notes after them.", "values": {"sites": {"Fe": {"Vzz_1e21_V_per_m2": 0.68, "asymmetry": 0.0}, "Co": {"Vzz_1e21_V_per_m2": 0.51, "asymmetry": 0.0, "isotope": "59Co", "quadrupole_coupling_size_MHz": 5.15, "highest_NQR_line_MHz": 1.1}, "Pt": {"Vzz_1e21_V_per_m2": 3.4, "asymmetry": 0.0, "Vzz_axis": "along c"}}}, "structure": {"cell": {"a": 2.803, "c": 6.461}, "sites": [["Fe", "2g", 0, 0, 0.226], ["Co", "1c", 0.5, 0.5, 0], ["Pt", "1d", 0.5, 0.5, 0.5]], "relaxed_in": "r²SCAN", "starting_structure": "a calculated one from the Alexandria database"}, "ground_state": {"method": "r²SCAN", "program": "dft", "energy_above_hull_meV_per_atom": 62, "magnetic_order": "antiferromagnetic"}, "notes_on_the_results": {"notes": ["By Löwdin's projections in the DFT code, Pt's d orbitals hold 9.08 electrons, and dxy + dx²−y² − (dxz + dyz)/2 − dz² is −0.06, with z along the axis of Vzz. These counts move charge from anions to cations, so they compare only between sites with like neighbours, and to about 0.03 electron. A positive imbalance makes Vzz more positive, but uneven p orbitals, which aren't counted, often outweigh it.", "The gradient at Pt is what is left of large parts that cancel.", "At Fe and Co, a coarser mesh of k-points may change the gradient by up to a quarter, or by 0.04 × 10²¹ V/m² where it is small."]}, "run_times": {"this_property": ["r²SCAN single point with electric field gradients (8 atoms, 3,872 k-points, spin-polarised): 72 s on 16 vCPUs (Intel Xeon).", "r²SCAN single point with electric field gradients on a coarser k-mesh as a check (8 atoms, 1,944 k-points, spin-polarised): 2.4 min on 4 vCPUs (Intel Xeon).", "r²SCAN single point (8 atoms, 2,166 k-points, spin-polarised): 44 s on 16 vCPUs (AMD EPYC).", "Together these used 41 vCPU-minutes."]}}